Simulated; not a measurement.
{"formula": "Ca2Pd4Ga3Sn", "space_group": "P-4m2", "property": "orbital make-up of the electronic states", "method": {"name": "r²SCAN, with Löwdin's projections of the states", "program": "our DFT code", "known_error": "In our tests on 61 crystals, our DFT code and VASP agreed within 0.05 eV on a centre and 1 point on a share nine times in ten, but another choice of orbitals often changes a share by 10 to 60% of itself, and typically moves a centre by 0.1 eV, or by 0.3 for an early metal's d and 0.7 for a metal's p."}, "notes": ["Our DFT code projects the states on free atoms' orbitals, made orthogonal by Löwdin's method, and our own script averages over energy, so counts and shares are approximate.", "A shell's centre is the mean energy of the middle 80% of its filled states, over all its element's atoms, and its marks are the means around their 10% and 90% points. Its count includes its share of the bonds, so a formally empty shell has one too.", "Energies are from the Fermi level, and states are counted down to −12 eV, or −17 for Ga 4s, Ga 4p, Sn 5s and Sn 5p. A shell may have gaps between its marks, so its centre is a mean and needn't be a level. Weight in a distant band can pull a mark far out, and the centre too.", "Densities of states are of both spins, and are converged to about 5%, except beside narrow peaks and in dips. Those at the Fermi level are averaged over about 0.1 eV, so beside a steep edge they take in its tail.", "The rest of the states lies in shells that aren't named, such as most elements' outer s, or in no orbital, as between the atoms. Most metals' empty p shells aren't projected on, so their neighbours' counts and shares take in part of that weight.", "The empty d shell of Ca is projected on for the shares, and not for the counts.", "The d shell of Ca is wide enough to take in part of the neighbours' states, so its weight at the Fermi level can be too high.", "These states are calculated without spin–orbit coupling, which would split Sn 5p."], "values": {"filled_shells": {"Pd 4d": {"electrons_per_atom": 9.4, "centre_eV": -3.48, "lower_mark_eV": -4.8, "upper_mark_eV": -2.3}, "Ga 4s": {"electrons_per_atom": 1.3, "centre_eV": -6.53, "lower_mark_eV": -8.5, "upper_mark_eV": -1.6}, "Ga 4p": {"electrons_per_atom": 2.3, "centre_eV": -2.89, "lower_mark_eV": -5.8, "upper_mark_eV": -0.4}, "Sn 5s": {"electrons_per_atom": 1.4, "centre_eV": -7.73, "lower_mark_eV": -9.8, "upper_mark_eV": -2.0}, "Sn 5p": {"electrons_per_atom": 2.9, "centre_eV": -3.2, "lower_mark_eV": -6.7, "upper_mark_eV": -0.4}}, "states_at_the_fermi_level_per_eV_per_atom": 0.47, "mean_states_per_eV_per_atom_in_ranges_from_the_fermi_level": {"−1.5 to 0 eV": 0.39, "−0.3 to 0 eV": 0.48, "0 to 0.3 eV": 0.49, "0 to 1.5 eV": 0.42}, "shares_at_the_fermi_level_percent": {"Ga 4p": 36, "Pd 4d": 23, "Ca 3d": 16, "Sn 5p": 10, "Ga 4s": 5, "Sn 5s": 1, "the rest": 9}, "states_at_the_fermi_level_per_eV_per_atom_of_its_element": {"Ca 3d": 0.37, "Pd 4d": 0.27, "Ga 4s": 0.071, "Ga 4p": 0.55, "Sn 5s": 0.049, "Sn 5p": 0.49}}, "structure": {"cell": {"a": 4.327, "c": 10.49}, "sites": [["Ca", "2g", 0, 0.5, 0.2421], ["Pd", "1a", 0, 0, 0], ["Pd", "1b", 0.5, 0.5, 0], ["Pd", "2g", 0, 0.5, 0.6451], ["Ga", "1c", 0.5, 0.5, 0.5], ["Ga", "2g", 0, 0.5, 0.8793], ["Sn", "1d", 0, 0, 0.5]], "relaxed_in": "r²SCAN", "starting_structure": "a calculated one from the Alexandria database"}, "ground_state": {"method": "r²SCAN", "program": "our DFT code", "energy_above_hull_meV_per_atom": 39, "magnetic_order": "none"}, "notes_on_the_results": {"notes": ["Within 1.5 eV of the Fermi level the density of states, per eV and atom and averaged over about 0.1 eV, is highest (0.49) at +0.20 eV. Within 1.5 eV of the Fermi level it is lowest (0.30) at −1.40 eV."]}, "run_times": {"this_property": ["Our DFT code, r²SCAN single point with density of states, 2 runs (10 atoms, 256 k-points, 1,575-point k-mesh for the density of states): 27 to 35 s each on 16 vCPUs (AMD EPYC).", "Of these, the runs added for the analysis of the shells (methods run: r²SCAN) used 9.3 vCPU-minutes.", "Of these, the runs added for the analysis of the Fermi level (methods run: r²SCAN) used 7.2 vCPU-minutes.", "A calculation may also rest on runs that weren't added for it."]}}